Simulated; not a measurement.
{"formula": "CaGa4", "space_group": "I4/mmm", "property": "Seebeck coefficient against doping and temperature", "of": {"carriers": "electrons"}, "method": {"name": "Boltzmann equation at a constant relaxation time, on HSE06's bands with spin–orbit coupling, as our own script fitted them to its levels and r²SCAN's", "program": "The DFT code and BoltzTraP2 26.3.1", "known_error": "In our tests on five undoped semimetals at 300 K, it had the wrong sign in two, and missed the measured coefficients by 8 to 79 μV/K, while it gave another, Fe₂VAl, a false gap of about 1 eV. In later tests with the DFT code on ScAs and WSi₂, whose bands overlap by over 1 eV, it had the right signs, and missed their small coefficients by up to 7 μV/K. Our only test on a doped crystal whose bands overlap by over 0.1 eV in r²SCAN was Cu₃SbSe₄, which is really a semiconductor, and there it missed measured coefficients by up to 370 μV/K."}, "notes": ["Each mass is that of one parabolic band with as many electrons and the same conductivity or Seebeck coefficient. Those are of the electrons alone, and count the undoped crystal's own among them.", "The values without an axis are for grains of all orientations side by side.", "While one sign of carrier conducts, the coefficient depends on how the relaxation time changes with energy, and not on its length. The second set of values has scattering in proportion to the density of states, which in doped crystals missed measurements by more, nearly always falling short, and sometimes had the wrong sign. Among undoped semimetals it had the measured sign in CoSi, NbP, NbAs, TaAs and ScAs, but on r²SCAN's bands not in Fe₂VAl.", "Doping only moves the Fermi level in the static crystal's bands, which is crude at 10²¹ per cm³. Phonon drag and polarons are left out, and whether the crystal can be so doped or so heated isn't calculated."], "caution": "Some of these results are doubtful; see the notes after them.", "values": {"seebeck_coefficient_microvolt_per_K": null}, "structure": {"cell": {"a": 4.321, "c": 10.627}, "sites": [["Ca", "2a", 0, 0, 0], ["Ga", "4d", 0, 0.5, 0.25], ["Ga", "4e", 0, 0, 0.385]], "relaxed_in": "r²SCAN", "starting_structure": "a calculated one from the Materials Project"}, "ground_state": {"method": "r²SCAN", "program": "dft", "energy_above_hull_meV_per_atom": 0, "magnetic_order": "none"}, "notes_on_the_results": {"notes": ["The fit to HSE06's levels misses by more than our check allows. The interpolation misses further points by about 50 meV and puts a band edge 41 meV beyond every calculated level, which is more than our check allows. So the figures are only a guide, and aren't counted as this crystal's values.", "The bands are r²SCAN's, corrected by a fit to HSE06's own levels at 85 k-points. Near the edges the fit misses a point that is left out of it by about 46 meV, on average.", "The bands have an overlap of 1.30 eV, against an overlap of 1.24 eV in r²SCAN with spin–orbit coupling. A narrow gap or an overlap can change much with the method, and these results with it.", "Within 0.3 eV of their bottom, the conduction bands have minima at a point near k = (0.1, 0.1, 0) (4 valleys) and at a point near k = (0.11, 0.1, 0.18) (8 valleys, 0.02 eV higher). Here k is in the reciprocal axes of the conventional cell. Near the valence band's top the fit misses one of HSE06's own levels by 41 meV. Near the conduction band's bottom the fit misses one of HSE06's own levels by 32 meV, so a valley there may be only the fit's, and the electrons' masses and coefficients may be well off. Valleys with a barrier of under 15 meV between them count as one.", "BoltzTraP2 interpolated the bands from 801 k-points that symmetry leaves distinct, and misses further points in and around the overlap by about 50 meV.", "If the real crystal has a gap, even HSE06 may leave it too narrow or closed, since the structure was relaxed without one, which can move the bonds that set it.", "The undoped crystal's own electrons and holes change the coefficient by 10 μV/K or more up to 10²¹ per cm³ at 300 K, up to 10²¹ at 600 K and up to 10²¹ at 900 K, and the second set's often at heavier doping and lower temperature too. Those values, of which some even have their sign reversed, hang on the overlap, and on giving electrons and holes the same relaxation time.", "The undoped values hang on the overlap, and the coefficient above all on the assumption that electrons and holes have the same relaxation time.", "The highest power factor is sought among the dopings of 10¹⁷ to 10²¹ per cm³ that give the coefficient the carriers' own sign, and leave the Fermi level within 0.5 eV of the overlap. At 600 and 900 K it is still rising at one of those limits. At 300 K there is no such doping. At 600 and 900 K its coefficient is under 100 μV/K in size, so the carriers' own conduction of heat would leave a poor thermoelectric."]}, "run_times": {"this_property": ["r²SCAN+SOC single point with band energies, 10 runs (5 atoms, 512 k-points): from 8 s (bands at 25 k-points) to 16 s (bands at 132 k-points) on 16 vCPUs (AMD EPYC), summing to 2.0 min.", "r²SCAN+SOC single point with band energies (5 atoms, 512 k-points, bands at 8 k-points): 16 s on 4 vCPUs (AMD EPYC).", "Gaussian-process model of a hybrid's correction to the bands, 5 runs: 1 to 2 s each on 4 vCPUs (AMD EPYC), summing to 7 s.", "HSE06+SOC single point with band energies, 4 runs (5 atoms, 75 k-points, light settings): from 35 s (bands at 17 k-points) to 42 s (bands at 22 k-points) on 16 vCPUs (AMD EPYC), summing to 2.6 min.", "BoltzTraP2, band interpolation and Boltzmann transport (5 atoms, 6 bands, 801 irreducible k-points): 26 s on 4 vCPUs (AMD EPYC).", "BoltzTraP2, band interpolation and search for valleys (5 atoms, 6 bands, 801 irreducible k-points): 22 s on 4 vCPUs (AMD EPYC).", "Together these used 78 vCPU-minutes."]}}